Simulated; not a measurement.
{"formula": "RbBa4Sb3O", "space_group": "I4/mcm", "property": "dielectric response", "method": {"name": "r²SCAN perturbation theory for the field, and r²SCAN+rVV10 finite displacements for the vibrations, at 0 K", "program": "dft", "known_error": "In our tests against measurements, in r²SCAN, electronic permittivities of main-group and closed-shell compounds were typically 4% too high (65 crystals), and static ones under 20 were 4% off (85, mostly measured at room temperature)."}, "notes": ["In our tests on crystals that have gaps under 1.5 eV and no Pb or Bi, the electronic permittivity was up to 40% off.", "The indices and the reflectance, at normal incidence, hold well below the gap and above the vibrations, and the polarisability is by Clausius and Mossotti's relation. A single permittivity is a mean over directions, and the single index and the reflectance follow from the mean electronic permittivity. The principal indices are listed lowest first, and the birefringence is their spread.", "Tensors have x along a and y in the plane of a and b, and a Born tensor is that of the atom at its site's listed position, with a row for each direction of the field. An element's sites are numbered in the structure's order.", "The listed frequencies are harmonic, at Γ and transverse, with each degenerate set given once. Stability away from Γ wasn't calculated.", "The values leave out spin–orbit coupling.", "The remaining notes are on the crystal's structure and ground state.", "Without spin–orbit coupling, a narrow gap in r²SCAN+rVV10 of a compound of Sb, Te, Hg or Tl can be too wide as well as too narrow."], "caution": "Some of these results are doubtful; see the notes after them.", "structure": {"cell": {"a": 8.954, "c": 16.461}, "sites": [["Rb", "4c", 0, 0, 0], ["Ba", "16l", 0.1577, 0.6577, 0.1549], ["Sb", "4a", 0, 0, 0.25], ["Sb", "8h", 0.3863, 0.8863, 0], ["O", "4b", 0, 0.5, 0.25]], "relaxed_in": "r²SCAN+rVV10", "starting_structure": "a calculated one from the Materials Project"}, "values": {"static_permittivity": 14.6, "electronic_permittivity": 6.93, "ionic_permittivity": 7.67, "refractive_index": 2.63, "principal_refractive_indices": [2.609, 2.645, 2.645], "birefringence": 0.037, "reflectance_below_the_gap": 0.202, "electronic_polarisability_Å3_per_formula_unit": 52.3, "static_permittivity_tensor": [[14.0, 0, 0], [0, 14.0, 0], [0, 0, 15.8]], "electronic_permittivity_tensor": [[7.0, 0, 0], [0, 7.0, 0], [0, 0, 6.8]], "born_charges_e": [{"site": "Rb", "mean": 1.02, "tensor": [[1.0, -0.26, 0], [0.26, 1.0, 0], [0, 0, 1.06]]}, {"site": "Ba", "mean": 2.44, "tensor": [[2.35, 0.37, -0.29], [0.37, 2.35, -0.29], [-0.12, -0.12, 2.6]]}, {"site": "Sb1", "mean": -3.07, "tensor": [[-3.23, 0, 0], [0, -3.23, 0], [0, 0, -2.73]]}, {"site": "Sb2", "mean": -2.24, "tensor": [[-2.14, 0.05, 0], [0.05, -2.14, 0], [0, 0, -2.43]]}, {"site": "O", "mean": -3.23, "tensor": [[-2.9, 0, 0], [0, -2.9, 0], [0, 0, -3.89]]}], "infrared_active_frequencies_cm-1": [49, 49, 59, 74, 79, 80, 83, 95, 106, 108, 118, 268, 287], "permittivity_that_each_adds": [0.88, 0.1, 0.97, 0.42, 0.03, 0.08, 1.18, 1.33, 0.0, 1.02, 0.27, 0.81, 0.59], "other_optical_frequencies_cm-1": [42, 48, 54, 57, 59, 62, 65, 69, 71, 81, 83, 89, 93, 99, 100, 110, 111, 120, 130, 135, 167, 167, 272, 296], "highest_polar_longitudinal_frequency_cm-1": 325}, "ground_state": {"method": "r²SCAN+rVV10", "program": "dft", "energy_above_hull_meV_per_atom": 0, "magnetic_order": "none"}, "notes_on_the_results": {"notes": ["The least direct gap is only 1.27 eV in r²SCAN+rVV10, whose gaps are usually too narrow, so the electronic permittivity and the figures that grow with it may be too large. In our tests r²SCAN's ε∞ was 7% above measurement in GaAs, but 29% in Cu₂O, whose band edge has d states.", "Of the 7.67 that the ions add to the mean permittivity, 1.33 comes from the vibration at 95 cm⁻¹ (kinetic energy 39% Ba, 37% Sb and 24% Rb), 1.18 from that at 83 cm⁻¹ (56% Sb and 37% Ba) and 1.02 from that at 108 cm⁻¹ (54% Ba and 45% Sb). The lowest vibration that adds 0.1 or more is at 49 cm⁻¹ (84% Rb), and adds 0.88. The polar vibrations' mean frequency, weighted by what each adds and taken over inverse squares, is 79 cm⁻¹.", "The lowest optical vibration's kinetic energy is 91% Rb, and the highest one's 98% O.", "The structure's symmetry forbids piezoelectricity."]}, "run_times": {"this_property": ["r²SCAN+rVV10 finite-difference Γ-point phonons with their ground state (18 atoms, 32 k-points): 2.2 min on 16 vCPUs (Intel Xeon).", "r²SCAN DFPT permittivity and Born charges with their ground state (18 atoms, 32 k-points, further k-points of its own for the field's response): 28 s on 16 vCPUs (AMD EPYC).", "Together these used 43 vCPU-minutes."]}}